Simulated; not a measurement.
{"step": "MoHCp(CO)3* → MoH(cyclo[CCHCHCHCH])(CO)3* + H*", "covered_by": "H*, 20 in the cell, or 11.4 a nm²", "abbreviations": {"Cp": "cyclopentadienyl, C5H5"}, "face": "Mo(110)", "about": "Part of a network of reactions for the thermal atomic layer deposition of Mo on itself. The slab was cut from the crystal at rev-vdW-DF2's lattice (a = 3.149 Å), and is 6.7 Å thick, with its lowest 50% of atoms held. In rev-vdW-DF2's tests of this slab with Cl, CO and an adatom, a finer k-mesh than the energies' moved an energy of adsorption by up to 0.03 eV (1.5%), a wider cell (where the site was the same) by 0.02 eV (0.8%), and more held layers by 0.02 eV (0.9%), where the percentages are of those energies' mean size. ", "method": "Plane-wave PAW DFT in our DFT code. rev-vdW-DF2 made the structures and vibrations, from starts that learned potentials proposed, and r²SCAN+rVV10, optB88-vdW and RPBE are single points on those structures. optB88-vdW is close kin to rev-vdW-DF2, so their agreement shows little. RPBE has no dispersion, so it binds large fragments too weakly, to the slab and to each other. A star marks what is adsorbed. Energies are electronic, with no zero-point energy unless they say so. PET-MAD ran with D3 dispersion. The slab is Mo100, with its lowest 50 atoms held, in a cell of 1.75 nm² by 25 Å, with a dipole correction. Its k-mesh is 2×2 shifted for structures and 3×3 for energies, which are extrapolated from a Gaussian smearing of 0.2 eV. Each energy had a search for lower electronic states. rev-vdW-DF2's also tested for a magnet, and the other methods have spin only where it found one. In a bond or a structure the slab's atoms are marked (s) and the layer's (l), and z is from the slab's highest atom under the layer alone. Atoms count as bonded within 1.22 times the sum of their covalent radii plus 0.1 Å, and hollows of different stacking aren't told apart. Wavenumbers are with the slab held still, so by the reduced mass the stretch of a bond to one of its atoms is too low, by up to about half where that atom is much the lighter. The layer is held still too, so the stretch of a heavy atom's bond to one of its light atoms can be several times too low. The layer's copies are spectators, and whatever the equation names is added to them. Every structure has that same count, which stay whole on the slab but are arranged anew, and its energy is taken against the layer alone, as its own search arranged it, which needn't be the lowest way. What is added can squeeze the spectators into the rest of a small cell, which can cost more than on a wide face at this coverage. Only a metal atom that is added, bare or in a complex, may bond to spectators, and not if one of its ligands is their like. Any other bond to one counts as another species, and so as another step. Whether such a layer would form, or last at a process's temperature, isn't tested here. Each reactant and product is at its lowest found, in a cell of its own with the whole layer. But MoHCp(CO)3* was sought by landing the free molecule, so a lower form may lie behind a barrier. A path may pass through such a form, and the values still count from the given one.", "the_layer_alone_in_rev-vdW-DF2": {"copies_by_their_bonds": {"H to 3 Mo": 20}}, "search": "The learned potential PET-MAD began 18 scans and 40 guesses with the bonds half made, tried tops in 64 further arrangements of the spectators, and refined the lowest. Another search began from a low pose of MoHCp(CO)3* that DFT had relaxed, and DFT also tried pulling that apart. DFT tried only the lowest few paths, and a lower one may exist. Moves between sites, of the spectators too, are taken to be faster than the step.", "known_errors": ["Against 15 barriers of small molecules on Ru, Rh, Ir and NiAl, derived from measurements (three are those of functionals that match molecular beams, one of them RPBE), the mean absolute error was 0.41 eV (46% of the mean size) in rev-vdW-DF2, 0.50 (55%) in r²SCAN+rVV10, 0.35 (39%) in optB88-vdW and 0.16 (18%) in RPBE. On average rev-vdW-DF2 put the 7 from the gas 0.56 eV (77%) too low, the 5 splittings on the surface 0.29 eV (31%) too low and the 3 recombinations 0.28 eV (22%) too high. In rev-vdW-DF2, 29 differences between them of over 0.2 eV (0.87 on average) were 58% off, and 86% had the right sign. So rev-vdW-DF2 missed our pass mark (0.2 eV and 25%, with differences under 50% off and 85% right in sign). RPBE met it. Trends between faces are barely tested. No measured case had a halogen, a precursor or a large ligand, or was on Mo or a silicide.", "In all 26 whole reactions that were checked against tabulated enthalpies (of metal halides, carbonyls and RuO₄), all four methods put the way from the gaseous precursor to the film too far uphill, by a mean 1.6 to 1.9 eV a molecule (47% to 57% of the mean size). Their spread doesn't show this error, and how it's shared among the steps is unknown.", "That check is of clean faces. Among spectators only two values were checked, water's binding among O on Ru and CO's barrier to burning among O on Rh (with 0.44 of a layer, against the measured 0.5), and the mean absolute error was 0.18 eV (20% of the mean size) in rev-vdW-DF2, 0.33 (37%) in r²SCAN+rVV10, 0.18 (21%) in optB88-vdW and 0.27 (30%) in RPBE. These are too few for a pass.", "A lower arrangement may exist. A fragment that is no step's reactant has seldom had such a start.", "Of 161 random states and tops on covered faces, a search twice as long from another seed found one lower by over 0.1 eV for 29 (18%), by 1.12 eV at most, and only a higher one for 25. It found one for 1 of the 2 that had none.", "In 14 random cases with no spin in the narrower cells, VASP's r²SCAN+rVV10 gave the saddles' heights over their two ends within 0.008 eV of this program's on average (1.0% of their mean size), and 0.04 eV at worst."], "outcome": "The top is a saddle that was converged on DFT's forces, with a negative curvature along its mode. DFT relaxations from its two sides gave the structures before and after it. Those could stop at 0.05 eV/Å, so either may be a shelf and no true minimum.", "top_above_the_reactants_eV": {"covered": {"r²SCAN+rVV10": 2.03, "optB88-vdW": 1.95, "RPBE": 1.9}, "clean": {"rev-vdW-DF2": 1.72, "r²SCAN+rVV10": 1.82, "optB88-vdW": 1.82, "RPBE": 2.03}}, "top_above_the_free_molecule_eV": {"covered": {"r²SCAN+rVV10": -3.09, "optB88-vdW": -2.37, "RPBE": 0.08, "signs": "differ, but only by RPBE's"}, "clean": {"rev-vdW-DF2": -3.75, "r²SCAN+rVV10": -4.16, "optB88-vdW": -3.42, "RPBE": -0.86}}, "rise_of_the_top_from_the_clean_face_eV": {"r²SCAN+rVV10": 1.06, "optB88-vdW": 1.05, "RPBE": 0.94, "signs": "agree"}, "entrance": "PET-MAD pressed the molecule through the layer onto the slab and lifted it off in several ways, and DFT relaxed only the highest point of the lowest one or two, with the height of its centre held and springs that keep its bonds from stretching far, which can raise it. A point whose layer then moved by over 0.8 Å is passed over, so the easiest way in may be lower. It lay 3.7 Å from the slab, and at -0.39 eV against the free molecule in rev-vdW-DF2. So no clear barrier over the gas was seen, but the potential may hide one further in.", "rates": {"about": "By transition-state theory, at kT/h over the highest in free energy of the top and the two sides, with no tunnelling, diffusion or count of equivalent paths. Where two fragments meet, a constant is per site, and is to be multiplied by both coverages. The adsorbate's atoms vibrate harmonically on a rigid slab, with imaginary modes and those under 50 cm⁻¹ raised to that, which understates the entropy of what is loosely bound. They leave out the layer's own vibrations and the entropy of its arrangements. The products apart have no energy here, so no rise to them is counted.", "°C": [200, 300, 400], "forward": {"rev-vdW-DF2_zero_point_change_to_the_top_eV": -0.12, "rev-vdW-DF2_prefactor_over_the_top_at_300_°C_per_s": "8.7e+12", "log10_rate_constant_per_s": {"rev-vdW-DF2": [-6.7, -3.3, -0.8], "r²SCAN+rVV10": [-7.5, -3.9, -1.3], "optB88-vdW": [-6.6, -3.1, -0.7], "RPBE": [-6.1, -2.7, -0.4], "range": [1.4, 1.2, 0.9], "range_without_RPBE": [0.9, 0.8, 0.6]}}, "from_the_gas": {"about": "Of an ideal gas that is trapped at every collision, and then either leaves or takes this step, on 15 sites a nm². It assumes a free way to where the path begins, which may be a ready hole in the layer, so the real chance may be orders of magnitude lower.", "collisions_per_site_and_s_at_10_Pa": [5100.0, 4700.0, 4300.0], "log10_chance_per_collision_if_the_way_in_is_free": {"rev-vdW-DF2": [0.0, 0.0, 0.0], "r²SCAN+rVV10": [0.0, 0.0, 0.0], "optB88-vdW": [0.0, 0.0, 0.0], "RPBE": [-7.6, -7.6, -7.6], "range": [7.6, 7.6, 7.6], "range_without_RPBE": [0.0, 0.0, 0.0]}}}, "in_rev-vdW-DF2": {"apart": {"MoHCp(CO)3*": "Mo to 4 Mo; C to 3 Mo (×3); O to 1 Mo (×2); O to 2 Mo; H to 2 Mo", "H*": "H to 3 Mo"}, "along_the_path": {"before": {"eV_against_the_top_on_the_structures_mesh": -1.48, "bonded": "Mo to 3 Mo; C to 3 Mo (×2); O to 2 Mo (×2); H to 3 Mo"}, "top": {"eV_against_the_top_on_the_structures_mesh": 0.0, "parting_C6–H7_Å": 1.58, "bonded": "Mo to 3 Mo; C to 1 Mo; H to 1 Mo; C to 3 Mo (×2); O to 2 Mo (×2); H to 3 Mo"}, "after": {"eV_against_the_top_on_the_structures_mesh": -0.29, "parting_C6–H7_Å": 2.48, "bonded": "Mo to 3 Mo; C to 1 Mo; H to 1 Mo; C to 3 Mo (×2); O to 2 Mo (×2); H to 3 Mo"}}, "at_the_top": {"bonds_to_the_slab_Å": {"Mo1–Mo(s)": [2.87, 2.94, 2.94], "C6–Mo(s)": [2.23], "H7–Mo(s)": [1.76], "C12–Mo(s)": [2.21, 2.26, 2.27], "O13–Mo(s)": [2.12, 2.31], "C16–Mo(s)": [2.22, 2.27, 2.27], "O17–Mo(s)": [2.12, 2.32], "H18–Mo(s)": [1.85, 1.87, 1.87]}, "own_bonds_Å": {"Mo1–C2": 2.34, "Mo1–C4": 2.39, "C2–C4": 1.42, "Mo1–C6": 2.42, "C4–C6": 1.44, "Mo1–C8": 2.39, "C6–C8": 1.44, "Mo1–C10": 2.34, "C2–C10": 1.44, "C8–C10": 1.42, "Mo1–C12": 2.08, "C12–O13": 1.36, "Mo1–C14": 1.99, "C14–O15": 1.15, "Mo1–C16": 2.08, "C16–O17": 1.36, "Mo1–H18": 2.13}, "bader_charge_e": -2.55, "bader_charges_e": {"Mo1": 1.28, "C2": -0.14, "C4": -0.12, "C6": -0.29, "C8": -0.12, "C10": -0.14, "C12": -0.24, "O13": -1.06, "C14": 0.9, "C16": -0.24, "O17": -1.06}, "work_function_eV": {"the_layer_alone": 4.84, "with_it": 4.41}, "wavenumbers_cm-1": "901i 68 75 91 106 151 154 199 208 217 239 304 331 338 353 369 375 402 436 438 465 472 482 537 578 585 608 612 788 796 799 821 823 862 873 986 1023 1026 1028 1048 1090 1169 1273 1322 1330 1341 1376 1383 1662 1992 3132 3137 3144 3151", "to_the_nearest_spectators_Å": ["H7–H(l) 2.01", "H7–H(l) 2.01", "H7–H(l) 2.25"]}}, "notes": ["The two faces' tops are bound in unlike ways, so their difference includes a change of path."], "doubts": ["Some of these results are doubtful; see the notes after them."], "notes_on_the_results": {"doubts": ["On PET-MAD 6 of 56 starts of MoHCp(CO)3* broke up, so it may split where it reaches the slab, as most of those starts put it in a ready hole in the layer. Its state is only the lowest that stayed whole.", "In rev-vdW-DF2 1 of 4 starts of MoHCp(CO)3* on the clean face didn't stay as they were. The lowest of those became MoCp(CO)3* + H*, 1.11 eV below the given state, which may be short-lived.", "On PET-MAD 49 of 112 starts of MoHCp(CO)3* on the clean face broke up, so it may split as it lands. Its state is only the lowest that stayed whole."]}, "run_times": ["a search for a fragment's layers with the learned potential PET-MAD (142 atoms): 2,122 s on 16 vCPUs (AMD EPYC).", "anneals by molecular dynamics, and relaxations with a learned potential, and not DFT (120 atoms): 104 s on one shared H100.", "relaxations with a learned potential, and not DFT (120 atoms): 1 s on one shared H100.", "rev-vdW-DF2 relaxation of a slab in our DFT code, 4 runs (120 atoms): 72 to 83 s each on 16 vCPUs (AMD EPYC).", "rev-vdW-DF2 single point on a slab in our DFT code, with a search for lower electronic states, 4 runs (120 to 138 atoms): 46 to 1,038 s each on 16 vCPUs (AMD EPYC, Intel Xeon).", "a search for a fragment's poses with the learned potential PET-MAD (118 atoms): 1,747 s on 16 vCPUs (AMD EPYC).", "a search for a step's saddles with the learned potential PET-MAD, 3 runs (118 to 138 atoms): 1,889 to 2,793 s each on 16 vCPUs (AMD EPYC, Intel Xeon).", "a search for a fragment's poses among spectators with the learned potential PET-MAD (138 atoms): 1,315 s on 16 vCPUs (AMD EPYC).", "rev-vdW-DF2 search for a saddle and its ends in our DFT code, with the learned potential PET-MAD choosing the steps, 3 runs (138 atoms): 2,312 to 5,084 s each on 16 vCPUs (Intel Xeon).", "r²SCAN+rVV10 single point on a slab in our DFT code, with a search for lower electronic states, 2 runs (120 to 138 atoms): 276 to 426 s each on 16 vCPUs (AMD EPYC).", "optB88-vdW single point on a slab in our DFT code, with a search for lower electronic states, 2 runs (120 to 138 atoms): 72 to 138 s each on 16 vCPUs (AMD EPYC).", "RPBE single point on a slab in our DFT code, with a search for lower electronic states, 2 runs (120 to 138 atoms): 81 to 156 s each on 16 vCPUs (AMD EPYC, Intel Xeon).", "rev-vdW-DF2 force constants of an adsorbate by finite differences in our DFT code, 3 runs (138 atoms): 1,193 to 2,706 s each on 16 vCPUs (AMD EPYC, Intel Xeon)."]}